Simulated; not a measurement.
{"formula": "CaPt3In2", "space_group": "P6/mmm", "property": "Bader charges", "method": {"name": "r²SCAN, with Bader's analysis of the density", "program": "our DFT code", "known_error": "In our tests on over 100 crystals, our DFT code's and VASP's mean charges of an element differed by 0.01 e in the median, and by about 0.3 e at most, in perchlorates, where our DFT code's match a calculation with all the electrons."}, "notes": ["A Bader charge is not an oxidation state: in a salt it's usually smaller, and in an alloy it also counts how the atoms share the space.", "Our own script averages the atoms' charges, and gives any maximum of the density on a bond between two like atoms of a non-metal or metalloid to those atoms.", "Electrons between the atoms, as in an electride, count as an atom's unless the density has a maximum there.", "The values leave out spin–orbit coupling."], "values": {"mean_charges_e": {"Ca": 1.48, "Pt": -0.88, "In": 0.57}, "mean_basin_volumes_Å3": {"Ca": 14.9, "Pt": 24.1, "In": 17.3}}, "structure": {"cell": {"a": 5.729, "c": 4.29}, "sites": [["Ca", "1a", 0, 0, 0], ["Pt", "3g", 0.5, 0, 0.5], ["In", "2c", "1/3", "2/3", 0]], "relaxed_in": "r²SCAN", "starting_structure": "a calculated one from the Alexandria database"}, "ground_state": {"method": "r²SCAN", "program": "our DFT code", "energy_above_hull_meV_per_atom": 95, "magnetic_order": "none"}, "run_times": {"this_property": ["Our DFT code, r²SCAN single point with Bader charges (6 atoms, 972 k-points): 23 s on 4 vCPUs (Intel Xeon)."]}}